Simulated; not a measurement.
{"step": "SiBrN(CH3)2* → N(CH3)2* + SiBr*", "face": "tetragonal WSi₂(112)", "about": "Part of a network of reactions for the thermal atomic layer deposition of WSi2 on itself. The slab was cut from the crystal at rev-vdW-DF2's lattice (a = 3.226, c = 7.858 Å), and is 8.4 Å thick, with its lowest 57% of atoms held and Si outermost. In rev-vdW-DF2 it had the lowest surface energy of 19 endings of 9 low-index faces that aren't polar, each in its smallest cell, at chemical potentials midway between those of the film's equilibria with its two neighbouring solids. In rev-vdW-DF2's tests of this slab with Cl, CO and an adatom, a finer k-mesh than the energies' moved an energy of adsorption by up to 0.005 eV (0.3%), a wider cell (where the site was the same) by 0.04 eV (2.4%), and more held layers by 0.09 eV (5.5%), where the percentages are of those energies' mean size. Its outer atoms shift off their symmetric places, in patterns that lie within 0.02 eV a cell of one another. The film is taken to be this form of the crystal, though it may grow in another, or be amorphous.", "method": "Plane-wave PAW DFT in our DFT code. rev-vdW-DF2 made the structures and vibrations, from starts that learned potentials proposed, and r²SCAN+rVV10, optB88-vdW and RPBE are single points on those structures. optB88-vdW is close kin to rev-vdW-DF2, so their agreement shows little, and RPBE has no dispersion, so it binds large fragments too weakly. A star marks what is adsorbed. Each fragment is alone in its cell on a clean face, where a film that grows is crowded and rough. Energies are electronic, with no zero-point energy unless they say so. The slab is W24Si60, with its lowest 48 atoms held, in a cell of 1.24 nm² by 25 Å, with a dipole correction. Its k-mesh is 2×2 shifted for structures and 3×3 for energies, which are extrapolated from a Gaussian smearing of 0.2 eV. Each energy had a search for lower electronic states. rev-vdW-DF2's also tested for a magnet, and the other methods have spin only where it found one. Wavenumbers are with the slab held still, so by the reduced mass the stretch of a bond to one of its atoms is too low, by up to about half where that atom is much the lighter. Reactants and products are each at their lowest found, and apart, from runs that aren't among those timed here. Atoms count as bonded within 1.22 times the sum of their covalent radii plus 0.1 Å, and hollows of different stacking aren't told apart.", "search": "The learned potential PET-MAD began 18 scans and 40 guesses with the bonds half made, and refined the lowest, which it also tried at 24 other places. Another learned potential climbed from 32 copies of the lowest tops. DFT tried 2 of the lowest paths, and a lower one may exist. Moves between sites and conformers are taken to be faster than the step. One calculator jumped between all these structures, which is the likely cause of any warning on its trajectory's energy.", "known_errors": ["Against 15 barriers of small molecules on Ru, Rh, Ir and NiAl, derived from measurements (three are those of functionals that match molecular beams, one of them RPBE), the mean absolute error was 0.41 eV (46% of the mean size) in rev-vdW-DF2, 0.50 (55%) in r²SCAN+rVV10, 0.35 (39%) in optB88-vdW and 0.16 (18%) in RPBE. On average rev-vdW-DF2 put the 7 from the gas 0.56 eV (77%) too low, the 5 splittings on the surface 0.29 eV (31%) too low and the 3 recombinations 0.28 eV (22%) too high. In rev-vdW-DF2, 29 differences between them of over 0.2 eV (0.87 on average) were 58% off, and 86% had the right sign. So rev-vdW-DF2 missed our pass mark (0.2 eV and 25%, with differences under 50% off and 85% right in sign). RPBE met it. Trends between faces are barely tested. No measured case had a halogen, a precursor or a large ligand, or was on Mo or a silicide.", "A random 162 steps were searched again on PET-MAD alone, about three times as hard and from another seed. In rev-vdW-DF2 its top was over 0.1 eV lower (about 14% of a typical barrier) in 24, and that much higher in 11. Only 10 of the lower ones were converged saddles that lead to the products, and those were at most 0.5 eV lower.", "As a test of the program alone, VASP made r²SCAN+rVV10 single points on the same structures for 1099 steps of smaller fragments without spin. Its barriers differed from our DFT code's by a mean 0.004 eV (0.6% of their mean size), and by at most 0.03."], "outcome": "The top is a saddle that was converged on DFT's forces, with a negative curvature along its mode. DFT relaxations from its two sides gave the structures before and after it. Those could stop at 0.05 eV/Å, so either may be a shelf and no true minimum.", "top_above_the_reactants_eV": {"rev-vdW-DF2": 0.1, "r²SCAN+rVV10": 0.12, "optB88-vdW": 0.15, "RPBE": 0.04, "range": "0.11 eV, 107% of their mean size (0.05 eV without RPBE)"}, "reaction_energy_eV": {"rev-vdW-DF2": -0.01, "r²SCAN+rVV10": -0.01, "optB88-vdW": -0.06, "RPBE": -0.34, "range": "0.33 eV, 314% of their mean size (0.05 eV without RPBE)", "signs": "too near zero to tell"}, "rates": {"about": "By transition-state theory, at kT/h over the highest in free energy of the top and the two sides, with no tunnelling, diffusion or count of equivalent paths. Where two fragments meet, a constant is per site, and is to be multiplied by both coverages. The adsorbate's atoms vibrate harmonically on a rigid slab, with imaginary modes and those under 50 cm⁻¹ raised to that, which understates the entropy of what is loosely bound.", "°C": [200, 300, 400], "forward": {"rev-vdW-DF2_zero_point_change_to_the_top_eV": -0.04, "rev-vdW-DF2_prefactor_over_the_top_at_300_°C_per_s": "8.0e+12", "log10_rate_constant_per_s": {"rev-vdW-DF2": [12.3, 12.5, 12.6], "r²SCAN+rVV10": [12.1, 12.3, 12.4], "optB88-vdW": [11.7, 12.0, 12.2], "RPBE": [12.9, 12.9, 13.0], "range": [1.2, 0.9, 0.8], "range_without_RPBE": [0.6, 0.5, 0.4]}}, "backward": {"rev-vdW-DF2_zero_point_change_to_the_top_eV": 0.0, "rev-vdW-DF2_prefactor_over_the_top_at_300_°C_per_s": "3.9e+11", "log10_rate_constant_per_s": {"rev-vdW-DF2": [10.5, 10.7, 10.8], "r²SCAN+rVV10": [10.2, 10.5, 10.6], "optB88-vdW": [9.4, 9.8, 10.1], "RPBE": [7.6, 8.3, 8.8], "range": [2.9, 2.4, 2.0], "range_without_RPBE": [1.1, 0.9, 0.7]}}}, "in_rev-vdW-DF2": {"apart": {"SiBrN(CH3)2*": "N to 1 Si; Si to 2 Si and 1 W", "N(CH3)2*": "N to 1 Si", "SiBr*": "Si to 2 Si and 1 W"}, "along_the_path": {"before": {"eV_against_the_top_on_the_structures_mesh": -0.08, "parting_N5–Si10_Å": 2.02, "bonded": "N to 1 Si; Si to 4 Si and 1 W"}, "top": {"eV_against_the_top_on_the_structures_mesh": 0.0, "parting_N5–Si10_Å": 2.5, "bonded": "N to 1 Si; Si to 4 Si and 1 W"}, "after": {"eV_against_the_top_on_the_structures_mesh": -0.11, "parting_N5–Si10_Å": 3.32, "bonded": "N to 1 Si; Si to 4 Si and 2 W"}}, "at_the_top": {"bonds_to_the_slab_Å": {"N5–Si(s)": [1.78], "Si10–Si(s)": [2.47, 2.54, 2.56, 2.59], "Si10–W(s)": [2.64]}, "own_bonds_Å": {"C1–N5": 1.47, "N5–C6": 1.46, "Si10–Br11": 2.31}, "bader_charge_e": -0.76, "bader_charges_e": {"C1": 0.31, "N5": -1.4, "C6": 0.32, "Si10": 0.53, "Br11": -0.61}, "work_function_eV": {"clean": 4.63, "with_it": 4.29}, "d_band_centre_of_the_bonded_atoms_when_clean_eV": -0.31, "largest_move_of_a_slab_atom_Å": 0.71, "wavenumbers_cm-1": "42i 40 83 97 116 138 161 192 224 253 277 294 328 402 536 917 1032 1068 1118 1131 1227 1383 1406 1419 1429 1434 1449 2893 2900 2963 2969 3004 3013", "structure_Å": "C1 0.00 0.00 2.59; H2 0.61 0.71 2.00; H3 0.56 -0.28 3.50; H4 -0.94 0.50 2.88; N5 -0.28 -1.20 1.80; C6 -0.96 -2.23 2.59; H7 -1.95 -1.88 2.94; H8 -0.34 -2.48 3.46; H9 -1.11 -3.14 1.98; Si10 1.76 -1.84 0.51; Br11 2.74 -2.14 2.58; Si(s) -0.62 -1.00 0.06; Si(s) 2.16 -2.25 -1.89; W(s) 1.35 0.17 -1.16; Si(s) 0.49 -3.81 -0.46; Si(s) 3.81 -0.59 -0.49"}}, "run_times": ["a search for a fragment's poses with the learned potential PET-MAD (95 atoms): 830 s on 16 vCPUs (Intel Xeon).", "a search for a step's saddles with the learned potential PET-MAD (95 atoms): 2,912 s on 16 vCPUs (Intel Xeon).", "rev-vdW-DF2 search for a saddle and its ends in our DFT code, with the learned potential PET-MAD choosing the steps (95 atoms): 492 s on 16 vCPUs (Intel Xeon).", "rev-vdW-DF2 relaxation of a slab in our DFT code (84 atoms): 26 s on 16 vCPUs (AMD EPYC).", "rev-vdW-DF2 single point on a slab in our DFT code, with a search for lower electronic states, 3 runs (84 to 95 atoms): 16 to 464 s each on 16 vCPUs (AMD EPYC, Intel Xeon).", "r²SCAN+rVV10 single point on a slab in our DFT code, with a search for lower electronic states, 2 runs (84 to 95 atoms): 82 to 804 s each on 16 vCPUs (AMD EPYC, Intel Xeon).", "optB88-vdW single point on a slab in our DFT code, with a search for lower electronic states, 2 runs (84 to 95 atoms): 29 to 85 s each on 16 vCPUs (AMD EPYC, Intel Xeon).", "RPBE single point on a slab in our DFT code, with a search for lower electronic states, 2 runs (84 to 95 atoms): 19 to 76 s each on 16 vCPUs (AMD EPYC, Intel Xeon).", "searches for saddles and their ends with a learned potential, and not DFT (95 atoms): 43 s on one shared H100.", "rev-vdW-DF2 force constants of an adsorbate by finite differences in our DFT code, 2 runs (95 atoms): 687 to 1,048 s each on 16 vCPUs (Intel Xeon)."]}